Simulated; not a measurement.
{"formula": "ThPaSbN2", "space_group": "I4mm", "property": "effective masses", "method": {"name": "r²SCAN without spin–orbit coupling or phonons, as the bare bands' conductivity masses, averaged over each edge's carriers at 300 K", "program": "The DFT code and BoltzTraP2 26.3.1", "known_error": "We have no test on f bands, whose masses depend strongly on the functional."}, "notes": ["A carrier's mass is the harmonic mean over directions.", "The distance to the next band is the least at one k-point, among the states within 0.1 eV of the edge.", "Spin–orbit coupling splits a degenerate valence top, and can make the holes' density-of-states mass lighter.", "In reality an actinide's 5f bands are much changed by spin–orbit coupling and by correlation, which are left out, so the figures for any edge that is made of them are only a rough guide.", "Coordinates of k are in the reciprocal axes of the conventional cell.", "The remaining notes are on the crystal's structure and ground state.", "Few compounds of Pa have been made, so a missing competing phase is likelier than usual.", "The ground state's two gaps alone don't show whether spin–orbit coupling has inverted the bands.", "With spin–orbit coupling a gap in r²SCAN is usually too narrow, unless the bands are inverted, so it needn't be nearer the real one than the gap without."], "caution": "Some of these results are doubtful; see the notes after them.", "values": {"electron_mass_mₑ": 0.74, "electron_masses_by_direction_mₑ": {"in the ab plane": 0.68, "along c": 0.93}, "electron_density_of_states_mass_mₑ": 0.86, "effective_density_of_conduction_states_at_300_K_per_cm3": 2e+19, "conduction_bottom_at": "zone-boundary point k = (0, 0, 1)", "distance_to_the_next_conduction_band_eV": 0.16, "hole_mass_mₑ": 0.39, "hole_masses_by_direction_mₑ": {"in the ab plane": 0.28, "along c": 1.6}, "hole_density_of_states_mass_mₑ": 2.1, "effective_density_of_valence_states_at_300_K_per_cm3": 7.9e+19, "valence_top_at": "Γ", "distance_to_the_next_valence_band_eV": 0.0}, "structure": {"cell": {"a": 3.99, "c": 12.734}, "sites": [["Th", "2a", 0, 0, 0], ["Pa", "2a", 0, 0, 0.3161], ["Sb", "2a", 0, 0, 0.6606], ["N", "4b", 0, 0.5, 0.3984]], "relaxed_in": "r²SCAN", "starting_structure": "a calculated one from the Alexandria database"}, "ground_state": {"method": "r²SCAN", "program": "dft", "energy_above_hull_meV_per_atom": 0, "magnetic_order": "none"}, "notes_on_the_results": {"notes": ["Two bands meet at the valence top, to within 5 meV.", "Spin–orbit coupling may invert these bands, which would make these masses false.", "The remaining notes are on the crystal's structure and ground state.", "In r²SCAN, a gap as narrow as this crystal's is often half the real one, or less."]}, "run_times": {"this_property": ["r²SCAN single point with band energies, 7 runs (5 atoms, 243 k-points): from 9 s (bands at 1 k-point) to 29 s (bands at 320 k-points) on 4 vCPUs (Intel Xeon), summing to 2.5 min.", "BoltzTraP2, band interpolation and Boltzmann transport (5 atoms, 5 bands, 716 irreducible k-points): 29 s on 4 vCPUs (AMD EPYC).", "Together these used 12 vCPU-minutes."]}}